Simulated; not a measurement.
{"material": "β-Ga₂O₃/β-AlIn₀.₅Ga₀.₅O₃ on β-AlIn₀.₅Ga₀.₅O₃(001)", "family": "junctions of β-Ga₂O₃'s alloys", "design": {"substrate": "beta-AlIn0.5Ga0.5O3", "face": "001", "first": "beta-Ga2O3", "second": "beta-AlIn0.5Ga0.5O3"}, "junction": "β-Ga₂O₃/β-AlIn₀.₅Ga₀.₅O₃ on β-AlIn₀.₅Ga₀.₅O₃(001)", "structure": "β-gallia", "substrate": "β-AlIn₀.₅Ga₀.₅O₃", "face": "(001)", "method": {"program": "dft", "version": "0.2.0 for most permittivities and relaxations of superlattices", "settings": "PAW at 520 eV. Each layer is relaxed in r²SCAN as a strained bulk crystal. Its band edges are those of a dielectric-dependent hybrid, which is PBE0 with its share of exact exchange set once to the inverse of the layer's electronic permittivity in r²SCAN. r²SCAN adds the shifts from a finer k-mesh and from spin–orbit coupling. The potentials at the atoms of an r²SCAN superlattice line up the two layers, whose middles are held while the interfaces relax, and the barriers are the mean of its two interfaces'."}, "check_against_measurements": {"summary": "The barrier for electrons was compared with 10 measured junctions of β-(Al,Ga)₂O₃ on β-Ga₂O₃ (Bhuiyan et al., 2020, 2021 and 2023; Wakabayashi et al., 2018), each a valence offset from photoemission plus measured gaps, with up to 52% Al, which was rounded to eighths. Its mean error was 0.07 eV in a value and 0.12 eV in a change between two junctions, but nine of the ten come from one laboratory and are uncertain by 0.15 to 0.2 eV, and four are on (100), which isn't offered here since its calculated value depends by up to 0.2 eV on where the alloy's cell is cut. The barrier for holes, on which the type of alignment rests, failed its check, and the face's effect, alloys with In or more Al, other substrates and the gaps are unchecked.", "properties": {"barrier for electrons": {"bar": "met", "least_change_taken_as_resolved": "0.2 eV"}}, "failed": {"barrier for holes": "an error in a change of 0.133 eV, against a bar of 0.06 and 0.125 for predicting no change"}}, "warnings": "An alloy is one small ordered cell, the interfaces are undoped, and the atoms don't vibrate. Whether a layer could be grown, or would relax its strain, separate or take another structure, is untested.", "definitions": "The barrier for electrons is the second layer's conduction edge less the first's, and that for holes is the first's valence edge less the second's. Of the four methods, the last is the result, and the only one that the check against measurements speaks of. The substrate only sets the lattice in the plane. Strain is positive under tension, against a lattice that in an alloy is interpolated linearly between calculated ones.", "barriers_from_the_first_layer_into_the_second_eV": {"r²SCAN": {"electrons": 0.214, "holes": -0.179}, "HSE06": {"electrons": 0.125, "holes": -0.164}, "dielectric-dependent hybrid": {"electrons": 0.215, "holes": 0.021}, "that hybrid with spin–orbit coupling": {"electrons": 0.215, "holes": 0.022}}, "calculated_alignment": "between straddling and staggered, as one barrier is under 0.1 eV", "layers": [{"material": "β-Ga₂O₃", "is_an_ordered_model_of_an_alloy": false, "strains_along_the_cell_vectors_in_the_plane_percent": [1.15, 0.95], "principal_strains_in_the_plane_percent": [0.95, 1.15], "strain_along_the_growth_percent": -0.65, "mean_bonds_A": {"Ga–O": 2.007, "Ga–O in tetrahedra": 1.85}, "electronic_permittivity_r2scan": 3.79, "share_of_exact_exchange": 0.264, "orbitals_of_the_edges_r2scan": {"valence": {"O 2p": 0.986, "Ga 3d": 0.012}, "conduction": {"O 2s": 0.315, "O 2p": 0.009, "Ga 4s": 0.666, "Ga 4p": 0.009}}, "gap_eV": {"r²SCAN": 2.89, "HSE06": 4.035, "dielectric-dependent hybrid": 4.893, "that hybrid with spin–orbit coupling": 4.893}, "structure_before_relaxing_A": {"symbols": ["O", "O", "O", "O", "O", "O", "O", "O", "O", "O", "O", "O", "Ga", "Ga", "Ga", "Ga", "Ga", "Ga", "Ga", "Ga"], "cell": [[12.395, 0.0, 0.0], [0.0, 3.068, 0.0], [-1.377943, 0.0, 5.605754]], "positions": [[1.893601, 0.0, 0.616633], [8.091101, 1.534, 0.616633], [5.793789, 0.0, 1.440679], [11.991289, 1.534, 1.440679], [9.648504, 0.0, 2.449715], [3.451004, 1.534, 2.449715], [1.368553, 0.0, 3.15604], [7.566053, 1.534, 3.15604], [5.223269, 0.0, 4.165075], [-0.974231, 1.534, 4.165075], [9.123456, 0.0, 4.989121], [2.925956, 1.534, 4.989121], [7.748026, 0.0, 1.760207], [1.550526, 1.534, 1.760207], [3.269031, 0.0, 3.845547], [9.466531, 1.534, 3.845547], [10.996972, 0.0, 1.14918], [4.799472, 1.534, 1.14918], [0.020086, 0.0, 4.456575], [6.217586, 1.534, 4.456575]]}, "structure_after_relaxing_A": {"symbols": ["O", "O", "O", "O", "O", "O", "O", "O", "O", "O", "O", "O", "Ga", "Ga", "Ga", "Ga", "Ga", "Ga", "Ga", "Ga"], "cell": [[12.395, 0.0, 0.0], [0.0, 3.068, 0.0], [-1.393051, 0.0, 5.604427]], "positions": [[1.856663, -0.0, 0.606974], [8.054163, 1.534, 0.606974], [5.799307, -0.0, 1.446173], [11.996807, 1.534, 1.446173], [9.632169, -0.0, 2.437164], [3.434669, 1.534, 2.437164], [1.36978, -0.0, 3.167263], [7.56728, 1.534, 3.167263], [5.202642, -0.0, 4.158254], [-0.994858, 1.534, 4.158254], [9.145286, -0.0, 4.997453], [2.947786, 1.534, 4.997453], [7.728033, -0.0, 1.758049], [1.530533, 1.534, 1.758049], [3.273916, -0.0, 3.846378], [9.471416, 1.534, 3.846378], [11.008335, -0.0, 1.166931], [4.810835, 1.534, 1.166931], [-0.006386, -0.0, 4.437496], [6.191114, 1.534, 4.437496]]}}, {"material": "β-AlIn₀.₅Ga₀.₅O₃", "is_an_ordered_model_of_an_alloy": true, "strains_along_the_cell_vectors_in_the_plane_percent": [0.0, 0.0], "principal_strains_in_the_plane_percent": [0.0, 0.0], "strain_along_the_growth_percent": 0.45, "mean_bonds_A": {"In–O": 2.138, "Al–O": 1.979, "Al–O in tetrahedra": 1.793, "Ga–O in tetrahedra": 1.835}, "electronic_permittivity_r2scan": 3.44, "share_of_exact_exchange": 0.291, "orbitals_of_the_edges_r2scan": {"valence": {"O 2p": 0.969, "Al 3p": 0.018}, "conduction": {"O 2s": 0.265, "O 2p": 0.128, "In 5s": 0.24, "In 5p": 0.02, "Al 3s": 0.104, "Al 3p": 0.01, "Ga 4s": 0.23}}, "gap_eV": {"r²SCAN": 2.924, "HSE06": 3.997, "dielectric-dependent hybrid": 5.128, "that hybrid with spin–orbit coupling": 5.13}, "structure_before_relaxing_A": {"symbols": ["O", "O", "O", "O", "O", "O", "O", "O", "O", "O", "O", "O", "In", "Al", "In", "Al", "Al", "Ga", "Al", "Ga"], "cell": [[12.395, 0.0, 0.0], [0.0, 3.068, 0.0], [-1.304735, 0.0, 5.67084]], "positions": [[1.901654, 0.0, 0.623792], [8.099154, 1.534, 0.623792], [5.812603, 0.0, 1.457406], [12.010103, 1.534, 1.457406], [9.680496, 0.0, 2.478157], [3.482996, 1.534, 2.478157], [1.409769, 0.0, 3.192683], [7.607269, 1.534, 3.192683], [5.277662, 0.0, 4.213434], [-0.919838, 1.534, 4.213434], [9.188611, 0.0, 5.047048], [2.991111, 1.534, 5.047048], [7.771013, 0.0, 1.780644], [1.573513, 1.534, 1.780644], [3.319252, 0.0, 3.890196], [9.516752, 1.534, 3.890196], [11.011979, 0.0, 1.162522], [4.814479, 1.534, 1.162522], [0.078286, 0.0, 4.508318], [6.275786, 1.534, 4.508318]]}, "structure_after_relaxing_A": {"symbols": ["O", "O", "O", "O", "O", "O", "O", "O", "O", "O", "O", "O", "In", "Al", "In", "Al", "Al", "Ga", "Al", "Ga"], "cell": [[12.395, 0.0, 0.0], [0.0, 3.068, 0.0], [-1.273808, 0.0, 5.696453]], "positions": [[1.668031, -0.0, 0.555368], [8.233712, 1.534, 0.56439], [5.716072, -0.0, 1.467347], [11.962625, 1.534, 1.429863], [9.9173, 0.0, 2.590503], [3.283123, 1.534, 2.269557], [1.203892, -0.0, 3.10595], [7.838069, 1.534, 3.426896], [5.405121, 0.0, 4.229105], [-0.841433, 1.534, 4.26659], [9.453162, 0.0, 5.141085], [2.88748, 1.534, 5.132063], [7.846238, 0.0, 1.899898], [1.398801, 1.534, 1.674781], [3.274954, -0.0, 3.796555], [9.722391, 1.534, 4.021672], [11.095834, 0.0, 1.200036], [4.746323, 1.534, 1.134022], [0.025358, -0.0, 4.496417], [6.37487, 1.534, 4.562431]]}}], "superlattice": {"thicknesses_A": {"β-AlIn₀.₅Ga₀.₅O₃": 14.2, "β-Ga₂O₃": 14.0}, "atoms_held": [1, 4, 7, 10, 13, 16, 19, 21, 23, 25, 26, 28, 31, 34, 37, 39, 41, 44, 46, 48, 51, 53, 54, 56, 58, 60, 63, 66, 69, 72, 75, 78, 80, 82, 85, 88, 91, 93, 95, 98], "structure_before_relaxing_A": {"symbols": ["O", "O", "O", "O", "O", "O", "O", "O", "O", "O", "O", "O", "O", "O", "O", "O", "O", "O", "O", "O", "O", "O", "O", "O", "O", "O", "O", "O", "O", "O", "In", "In", "In", "Al", "Al", "Al", "In", "In", "Al", "Al", "Al", "Al", "Al", "Ga", "Ga", "Ga", "Al", "Al", "Ga", "Ga", "O", "O", "O", "O", "O", "O", "O", "O", "O", "O", "O", "O", "O", "O", "O", "O", "O", "O", "O", "O", "O", "O", "O", "O", "O", "O", "O", "O", "O", "O", "Ga", "Ga", "Ga", "Ga", "Ga", "Ga", "Ga", "Ga", "Ga", "Ga", "Ga", "Ga", "Ga", "Ga", "Ga", "Ga", "Ga", "Ga", "Ga", "Ga"], "cell": [[12.395, 0.0, 0.0], [0.0, 3.068, 0.0], [5.727852, 0.0, 28.2522]], "positions": [[1.668031, 0.0, 0.555368], [12.789223, 0.0, 6.251821], [11.515415, 0.0, 11.948274], [8.233712, 1.534, 0.56439], [6.959904, 1.534, 6.260843], [5.686096, 1.534, 11.957296], [5.716072, 0.0, 1.467347], [4.442264, 0.0, 7.1638], [3.168456, 0.0, 12.860253], [11.962625, 1.534, 1.429863], [10.688817, 1.534, 7.126316], [9.415009, 1.534, 12.822769], [9.9173, 0.0, 2.590503], [8.643492, 0.0, 8.286956], [7.369684, 0.0, 13.983409], [3.283123, 1.534, 2.269557], [2.009315, 1.534, 7.96601], [13.130507, 1.534, 13.662463], [1.203892, 0.0, 3.10595], [12.325084, 0.0, 8.802403], [7.838069, 1.534, 3.426896], [6.564261, 1.534, 9.123349], [5.405121, 0.0, 4.229105], [4.131313, 0.0, 9.925558], [11.553567, 1.534, 4.26659], [10.279759, 1.534, 9.963043], [9.453162, 0.0, 5.141085], [8.179354, 0.0, 10.837538], [2.88748, 1.534, 5.132063], [14.008672, 1.534, 10.828516], [7.846238, 0.0, 1.899898], [6.57243, 0.0, 7.596351], [5.298622, 0.0, 13.292804], [1.398801, 1.534, 1.674781], [12.519993, 1.534, 7.371234], [11.246185, 1.534, 13.067687], [3.274954, 0.0, 3.796555], [2.001146, 0.0, 9.493008], [9.722391, 1.534, 4.021672], [8.448583, 1.534, 9.718125], [11.095834, 0.0, 1.200036], [9.822026, 0.0, 6.896489], [8.548218, 0.0, 12.592942], [4.746323, 1.534, 1.134022], [3.472515, 1.534, 6.830475], [14.593707, 1.534, 12.526928], [12.420358, 0.0, 4.496417], [11.14655, 0.0, 10.19287], [6.37487, 1.534, 4.562431], [5.101062, 1.534, 10.258884], [10.370618, 0.0, 17.65032], [8.977566, 0.0, 23.254747], [4.173118, 1.534, 17.65032], [15.175066, 1.534, 23.254747], [14.313262, 0.0, 18.489519], [12.920211, 0.0, 24.093946], [8.115761, 1.534, 18.489519], [6.722711, 1.534, 24.093946], [5.751123, 0.0, 19.48051], [16.753072, 0.0, 25.084937], [11.948624, 1.534, 19.48051], [10.555572, 1.534, 25.084937], [11.276785, 0.0, 14.606182], [9.883734, 0.0, 20.210609], [8.490684, 0.0, 25.815036], [5.079286, 1.534, 14.606182], [16.081234, 1.534, 20.210609], [14.688184, 1.534, 25.815036], [15.109648, 0.0, 15.597173], [13.716596, 0.0, 21.2016], [12.323546, 0.0, 26.806027], [8.912148, 1.534, 15.597173], [7.519096, 1.534, 21.2016], [6.126045, 1.534, 26.806027], [6.657291, 0.0, 16.436372], [5.264241, 0.0, 22.040799], [16.26619, 0.0, 27.645226], [12.854791, 1.534, 16.436372], [11.46174, 1.534, 22.040799], [10.06869, 1.534, 27.645226], [3.846988, 0.0, 18.801395], [14.848936, 0.0, 24.405822], [10.044487, 1.534, 18.801395], [8.651436, 1.534, 24.405822], [13.180922, 0.0, 15.285297], [11.78787, 0.0, 20.889724], [10.394819, 0.0, 26.494151], [6.983421, 1.534, 15.285297], [5.59037, 1.534, 20.889724], [16.592319, 1.534, 26.494151], [7.12729, 0.0, 18.210277], [5.734239, 0.0, 23.814704], [13.32479, 1.534, 18.210277], [11.931738, 1.534, 23.814704], [9.90062, 0.0, 15.876415], [8.507568, 0.0, 21.480842], [7.114518, 0.0, 27.085269], [3.703119, 1.534, 15.876415], [14.705069, 1.534, 21.480842], [13.312018, 1.534, 27.085269]]}, "structure_after_relaxing_A": {"symbols": ["O", "O", "O", "O", "O", "O", "O", "O", "O", "O", "O", "O", "O", "O", "O", "O", "O", "O", "O", "O", "O", "O", "O", "O", "O", "O", "O", "O", "O", "O", "In", "In", "In", "Al", "Al", "Al", "In", "In", "Al", "Al", "Al", "Al", "Al", "Ga", "Ga", "Ga", "Al", "Al", "Ga", "Ga", "O", "O", "O", "O", "O", "O", "O", "O", "O", "O", "O", "O", "O", "O", "O", "O", "O", "O", "O", "O", "O", "O", "O", "O", "O", "O", "O", "O", "O", "O", "Ga", "Ga", "Ga", "Ga", "Ga", "Ga", "Ga", "Ga", "Ga", "Ga", "Ga", "Ga", "Ga", "Ga", "Ga", "Ga", "Ga", "Ga", "Ga", "Ga"], "cell": [[12.395, 0.0, 0.0], [0.0, 3.068, 0.0], [5.727852, 0.0, 28.2522]], "positions": [[1.723058, 0.0, 0.655558], [12.789223, 0.0, 6.251821], [11.55501, 0.0, 11.961094], [8.161161, 1.534, 0.490602], [6.959904, 1.534, 6.260843], [5.685288, 1.534, 11.935622], [5.678967, 0.0, 1.483805], [4.442264, 0.0, 7.1638], [3.106021, 0.0, 12.78149], [11.977827, 1.534, 1.426969], [10.688817, 1.534, 7.126316], [9.453899, 1.534, 12.866511], [9.900905, 0.0, 2.583311], [8.643492, 0.0, 8.286956], [7.300787, 0.0, 13.888875], [3.298875, 1.534, 2.278292], [2.009315, 1.534, 7.96601], [13.148436, 1.534, 13.800446], [1.212851, 0.0, 3.128331], [12.325084, 0.0, 8.802403], [7.826703, 1.534, 3.399678], [6.564261, 1.534, 9.123349], [5.409124, 0.0, 4.251289], [4.131313, 0.0, 9.925558], [11.549378, 1.534, 4.252133], [10.279759, 1.534, 9.963043], [9.453162, 0.0, 5.141085], [8.199845, 0.0, 10.83931], [2.88748, 1.534, 5.132063], [13.955317, 1.534, 10.826145], [7.827855, 0.0, 1.844337], [6.57243, 0.0, 7.596351], [5.192698, 0.0, 13.234829], [1.40963, 1.534, 1.75004], [12.519993, 1.534, 7.371234], [11.317495, 1.534, 13.093565], [3.308575, 0.0, 3.801727], [2.001146, 0.0, 9.493008], [9.703865, 1.534, 4.015456], [8.448583, 1.534, 9.718125], [11.095526, 0.0, 1.226649], [9.822026, 0.0, 6.896489], [8.571016, 0.0, 12.583258], [4.735253, 1.534, 1.087809], [3.472515, 1.534, 6.830475], [14.511644, 1.534, 12.548576], [12.420358, 0.0, 4.496417], [11.159027, 0.0, 10.198234], [6.37487, 1.534, 4.562431], [5.094409, 1.534, 10.24715], [10.397479, 0.0, 17.65698], [8.977566, 0.0, 23.254747], [4.138774, 1.534, 17.64841], [15.175066, 1.534, 23.254747], [14.313262, 0.0, 18.489519], [12.925482, 0.0, 24.11314], [8.115761, 1.534, 18.489519], [6.720831, 1.534, 24.070354], [5.751123, 0.0, 19.48051], [16.760467, 0.0, 25.108381], [11.948624, 1.534, 19.48051], [10.544371, 1.534, 25.063835], [11.198282, 0.0, 14.504583], [9.883734, 0.0, 20.210609], [8.470731, 0.0, 25.803716], [5.073738, 1.534, 14.745032], [16.081234, 1.534, 20.210609], [14.709993, 1.534, 25.825847], [15.032218, 0.0, 15.533719], [13.716596, 0.0, 21.2016], [12.283615, 0.0, 26.808159], [8.958151, 1.534, 15.649049], [7.519096, 1.534, 21.2016], [6.142316, 1.534, 26.777484], [6.705723, 0.0, 16.437331], [5.264241, 0.0, 22.040799], [16.35593, 0.0, 27.752523], [12.812569, 1.534, 16.406286], [11.46174, 1.534, 22.040799], [10.014715, 1.534, 27.586023], [3.846988, 0.0, 18.801395], [14.881193, 0.0, 24.412597], [10.044487, 1.534, 18.801395], [8.62863, 1.534, 24.395943], [13.068428, 0.0, 15.220223], [11.78787, 0.0, 20.889724], [10.367263, 0.0, 26.440621], [7.071193, 1.534, 15.304096], [5.59037, 1.534, 20.889724], [16.603338, 1.534, 26.570135], [7.134726, 0.0, 18.213836], [5.734239, 0.0, 23.814704], [13.310404, 1.534, 18.190479], [11.931738, 1.534, 23.814704], [9.93312, 0.0, 15.877385], [8.507568, 0.0, 21.480842], [7.107425, 0.0, 27.105303], [3.608889, 1.534, 15.902568], [14.705069, 1.534, 21.480842], [13.290706, 1.534, 27.027222]]}}, "run_times": ["r²SCAN relaxation of a strained layer in the DFT code, 2 runs (20 atoms): 26 to 41 s each on 16 vCPUs (Intel Xeon).", "r²SCAN bands and permittivity of a strained layer in the DFT code, 2 runs (20 atoms): 92 to 133 s each on 16 vCPUs (AMD EPYC, Intel Xeon).", "r²SCAN, HSE06, dielectric-dependent hybrid and spin–orbit levels of a strained layer in the DFT code, 2 runs (20 atoms): 95 to 98 s each on 16 vCPUs (AMD EPYC, Intel Xeon).", "r²SCAN relaxation of the superlattice (100 atoms): 144 s on 16 vCPUs (AMD EPYC)."]}